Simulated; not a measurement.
{"formula": "NaInCl3", "space_group": "R3", "property": "electric field gradients and quadrupole couplings", "method": {"name": "r²SCAN+rVV10", "program": "dft", "known_error": "In our tests on 74 crystals, 83 quadrupole couplings of various elements lay typically 10% from the measured ones, and within 25% four times in five, though small ones can be far off."}, "notes": ["The gradients are for atoms at rest. Vzz is the tensor's principal value of largest size. A coupling is the size of eQVzz/h, for the isotope's tabulated quadrupole moment Q (Stone, IAEA, INDC(NDS)-0833, 2021). A site's number counts its element's sites in the structure's order.", "Spin–orbit coupling is left out, which can move the gradients at and beside In. In our tests it moved some heavy elements' by next to nothing, and Bi's in Bi₂Se₃ by over half.", "The remaining notes are on the crystal's structure and ground state.", "The gap of a halide in r²SCAN+rVV10 is typically 25 to 35% too narrow, by our tests."], "structure": {"cell": {"a": 6.952, "c": 19.137}, "sites": [["Na", "3a", 0, 0, 0], ["Na", "3a", 0, 0, 0.4796], ["In", "3a", 0, 0, 0.1949], ["In", "3a", 0, 0, 0.6719], ["Cl", "9b", -0.0014, 0.3052, 0.7424], ["Cl", "9b", 0.0491, 0.7414, 0.5879]], "relaxed_in": "r²SCAN+rVV10", "starting_structure": "a calculated one from the Alexandria database"}, "values": {"sites": {"Na1": {"Vzz_1e21_V_per_m2": 0.25, "asymmetry": 0.0, "isotope": "23Na", "quadrupole_coupling_size_MHz": 0.626, "highest_NQR_line_MHz": 0.313}, "Na2": {"Vzz_1e21_V_per_m2": -0.093, "asymmetry": 0.0, "isotope": "23Na", "quadrupole_coupling_size_MHz": 0.235, "highest_NQR_line_MHz": 0.117}, "In1": {"Vzz_1e21_V_per_m2": 2.1, "asymmetry": 0.0, "isotope": "115In", "quadrupole_coupling_size_MHz": 39.2, "highest_NQR_line_MHz": 6.54}, "In2": {"Vzz_1e21_V_per_m2": -0.159, "asymmetry": 0.0, "isotope": "115In", "quadrupole_coupling_size_MHz": 2.97, "highest_NQR_line_MHz": 0.495}, "Cl1": {"Vzz_1e21_V_per_m2": 12.3, "asymmetry": 0.25, "Vzz_axis": "towards a neighbouring In", "isotope": "35Cl", "quadrupole_coupling_size_MHz": 24.3, "highest_NQR_line_MHz": 12.3}, "Cl2": {"Vzz_1e21_V_per_m2": 9.35, "asymmetry": 0.15, "Vzz_axis": "towards a neighbouring In", "isotope": "35Cl", "quadrupole_coupling_size_MHz": 18.5, "highest_NQR_line_MHz": 9.27}}}, "ground_state": {"method": "r²SCAN+rVV10", "program": "dft", "energy_above_hull_meV_per_atom": 32, "magnetic_order": "none"}, "notes_on_the_results": {"notes": ["By Löwdin's projections, Cl1's p orbital along the axis of Vzz holds 1.70 electrons, and the two across it 1.92 each on average; Cl2's p orbital along the axis of Vzz holds 1.71 electrons, and the two across it 1.90 each on average. These counts move charge from anions to cations, so they compare only between sites with like neighbours, and to about 0.03 electron. In our tests such counts followed large changes of a gradient, but not always those of about 10%."]}, "run_times": {"this_property": ["r²SCAN+rVV10 single point with electric field gradients (10 atoms, 162 k-points): 48 s on 4 vCPUs (Intel Xeon).", "r²SCAN+rVV10 single point (10 atoms, 162 k-points): 56 s on 4 vCPUs (Intel Xeon).", "Together these used 6.9 vCPU-minutes."]}}